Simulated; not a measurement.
{"material": "amorphous Sn₅₅In₄₅ oxide", "family": "amorphous oxide semiconductors", "design": {"base": "Sn", "second": "In", "second_percent": 45, "third": null, "third_percent": 0, "fourth": null, "fourth_percent": 0}, "nominal_atomic_percent": {"In": 16.22, "O": 63.96, "Sn": 19.82}, "method": "One cell of this glass, which learned potentials quenched from the melt and DFT then relaxed. One cell's values scatter about the glass's. Springs kept the hot anions from pairing. So fast a quench leaves more disorder than a real glass has, and the composition may really crystallise or unmix. VASP then calculated the cells in r²SCAN+rVV10 at one k-point, without spin. A cell counts as relaxed if no force is over 0.15 eV/Å. A learned potential proposes how the ions follow a strain or a field, and directions in which it slides are pinned. That can leave one cell's modulus a fifth too high. The moduli are Voigt's averages, an upper bound. Neighbours are counted within 1.32 times the cation's usual distance to its three nearest anions, and their means are over the cations. The mean bond length averages each kind of bond's median. The formation energy is from the elements' crystals and molecules, whose runs had their own cutoff and k-meshes, with no correction. The electrons' responses are plain r²SCAN's. ε∞ is from our DFT code, by perturbation theory on a 3×3×3 mesh, with the cells as VASP had relaxed them. The ions' part of κ is VASP's, with Born charges from a finite field at one k-point. The spectrum is VASP's, of independent electrons on a 3×3×3 mesh, with the empty bands raised by HSE06's shift. Tauc's line is fitted where α is 30,000 to 200,000 per cm, and no gap is given where it ends well below the cells' lowest transitions. The index is at 633 nm, from our DFT code's ε∞, with that spectrum's dispersion.", "check_against_measurements": {"summary": "Against measurements on dense films and bulk glasses of oxides and oxynitrides, this method's mean error, and its root-mean-square error in a change, were: density 1% low and 5% (45 cases); Young's modulus 18% low and 21% (29 cases); index 1% high and 3% (34 cases); dielectric constant κ 3% low and 37% (76 cases); Tauc gap 13% low and 23% (31 cases, and 1 with no value). Over amorphous materials of all sorts, they were 1% high and 2% for 50 bond lengths, and 1% high and 13% for 53 coordination numbers. No formation energy or thermal conductivity was compared. Those cases had ε∞ from VASP's finite field at one k-point, so the index and κ with our DFT code's ε∞ haven't been compared with measurements.", "properties": {"density": {"bar": "met", "least_change_taken_as_resolved": "12%"}, "Young's modulus": {"bar": "missed, with an error in a change of 21% (23% among films), against a bar of 11% and 64% for predicting no change", "least_change_taken_as_resolved": "26%"}, "refractive index": {"bar": "missed, with an error in a change of 4.1% among films, against a bar of 3.5% and 19% for predicting no change", "least_change_taken_as_resolved": "7%"}, "dielectric constant κ": {"bar": "missed, with an error in a change of 37% (45% among films), against a bar of 15% and 90% for predicting no change", "least_change_taken_as_resolved": "57%"}, "mean bond length": {"bar": "missed, with an error in a change of 2.7% among films, against a bar of 2% and 22% for predicting no change", "least_change_taken_as_resolved": "4%"}, "mean coordination number": {"bar": "missed, with an error in a change of 13% (15% among films), against a bar of 10% and 69% for predicting no change", "least_change_taken_as_resolved": "17%"}}}, "atoms_in_the_cell": {"In": 16, "O": 64, "Sn": 20}, "density_g_per_cm3": 6.767, "youngs_modulus_gpa": 129.924, "mean_coordination": 5.944, "mean_bond_length_angstrom": 2.121, "formation_energy_ev_per_atom": -1.794, "static_dielectric_constant": 15.97, "refractive_index": 2.138, "bulk_modulus_gpa": 131.435, "shear_modulus_gpa": 48.652, "electronic_dielectric_constant": 4.332, "hse06_gap_between_levels_at_gamma_ev": 2.298, "failures": [], "structure_from_the_learned_potential": {"cubic_cell_side_angstrom": 10.9, "positions_angstrom": {"In": [[1.211, 7.583, 8.374], [3.195, 0.807, 5.267], [7.561, 8.071, 7.175], [2.734, 9.076, 2.071], [4.919, 3.684, 0.478], [1.366, 5.629, 0.671], [0.254, 2.505, 0.529], [10.687, 4.428, 8.519], [7.51, 4.071, 6.758], [4.809, 1.916, 8.032], [2.564, 3.288, 3.017], [6.526, 9.921, 10.061], [9.741, 3.985, 3.118], [4.032, 5.582, 6.095], [5.155, 9.005, 4.379], [10.37, 10.114, 10.766]], "O": [[6.35, 9.738, 7.721], [0.202, 0.967, 6.598], [0.62, 4.064, 2.048], [10.367, 10.845, 8.772], [2.0, 2.46, 4.823], [9.393, 8.427, 6.269], [4.52, 2.329, 3.731], [5.286, 7.034, 7.613], [9.769, 10.088, 3.808], [9.547, 2.763, 9.643], [1.399, 10.437, 4.592], [2.787, 7.111, 1.391], [8.189, 6.003, 6.123], [4.759, 0.129, 9.298], [6.468, 10.684, 4.132], [1.375, 3.732, 7.426], [10.698, 6.286, 7.474], [6.61, 10.804, 1.118], [6.9, 2.019, 2.539], [9.035, 3.252, 1.189], [7.851, 4.716, 3.464], [8.593, 0.16, 6.588], [9.522, 3.148, 7.075], [7.801, 7.86, 9.274], [2.832, 1.07, 7.386], [9.93, 0.8, 1.24], [4.603, 5.189, 9.99], [7.347, 2.674, 5.162], [3.302, 7.986, 3.824], [5.525, 4.693, 2.224], [8.181, 0.354, 9.992], [6.626, 8.019, 5.351], [0.906, 9.276, 6.874], [3.27, 5.122, 4.151], [1.622, 1.525, 1.971], [3.118, 4.534, 1.414], [7.27, 4.91, 8.678], [0.499, 7.697, 4.421], [10.646, 4.692, 4.929], [3.827, 9.444, 6.122], [5.038, 1.171, 6.151], [10.286, 2.067, 4.053], [0.705, 9.607, 1.889], [4.309, 1.83, 1.197], [5.202, 8.29, 9.934], [2.537, 6.973, 6.627], [10.755, 8.255, 9.873], [6.767, 2.819, 10.701], [9.811, 5.394, 10.123], [4.185, 4.013, 7.444], [2.583, 9.246, 8.793], [8.995, 8.846, 1.053], [9.01, 7.093, 3.803], [7.404, 6.031, 0.209], [7.039, 2.013, 7.721], [3.873, 10.548, 3.52], [1.488, 0.605, 10.189], [1.996, 6.041, 9.493], [3.98, 10.124, 0.927], [3.736, 2.608, 9.721], [5.897, 4.998, 5.222], [1.224, 3.798, 10.17], [5.678, 7.262, 3.05], [10.558, 6.738, 1.406]], "Sn": [[6.903, 0.83, 5.795], [0.323, 2.884, 5.818], [10.18, 8.279, 2.702], [7.145, 6.44, 4.251], [2.851, 4.293, 8.925], [4.045, 6.097, 2.591], [8.944, 1.367, 8.29], [9.192, 7.218, 10.717], [0.282, 0.507, 3.046], [6.061, 6.473, 9.485], [1.402, 0.021, 8.161], [10.265, 10.157, 5.789], [7.927, 1.454, 0.894], [10.095, 6.563, 5.592], [5.309, 0.681, 2.541], [6.184, 3.517, 3.725], [4.471, 8.984, 8.067], [8.17, 4.229, 10.438], [3.414, 0.729, 10.705], [2.13, 8.491, 5.364]]}}, "structure_relaxed_by_dft": {"cubic_cell_side_angstrom": 10.871, "positions_angstrom": {"In": [[1.233, 7.575, 8.349], [3.179, 0.79, 5.262], [7.495, 8.057, 7.11], [2.726, 9.054, 2.052], [4.913, 3.658, 0.498], [1.349, 5.63, 0.671], [0.271, 2.5, 0.53], [10.655, 4.414, 8.494], [7.488, 4.026, 6.735], [4.801, 1.958, 8.026], [2.539, 3.275, 3.011], [6.515, 9.844, 10.238], [9.728, 3.982, 3.115], [3.978, 5.546, 6.043], [5.136, 8.954, 4.317], [10.398, 10.091, 10.768]], "O": [[6.313, 9.853, 7.368], [0.25, 0.954, 6.573], [0.629, 4.066, 2.046], [10.331, 10.838, 8.784], [2.001, 2.452, 4.826], [9.345, 8.403, 6.239], [4.479, 2.316, 3.687], [5.337, 7.104, 7.567], [9.726, 10.054, 3.795], [9.518, 2.752, 9.649], [1.394, 10.4, 4.559], [2.773, 7.09, 1.374], [8.155, 5.964, 6.104], [4.834, 0.108, 9.255], [6.406, 10.652, 4.175], [1.397, 3.72, 7.409], [10.698, 6.267, 7.45], [6.644, 10.735, 1.238], [6.908, 2.014, 2.559], [9.009, 3.268, 1.201], [7.833, 4.647, 3.501], [8.62, 0.209, 6.585], [9.501, 3.125, 7.08], [7.767, 7.922, 9.234], [2.862, 1.027, 7.411], [9.905, 0.807, 1.257], [4.606, 5.193, 9.982], [7.284, 2.568, 5.214], [3.295, 7.926, 3.813], [5.52, 4.648, 2.257], [8.116, 0.347, 10.0], [6.605, 7.968, 5.267], [0.893, 9.246, 6.857], [3.224, 5.101, 4.116], [1.632, 1.513, 1.97], [3.113, 4.499, 1.387], [7.249, 4.894, 8.656], [0.487, 7.671, 4.4], [10.629, 4.675, 4.927], [3.798, 9.465, 6.06], [4.981, 1.345, 6.097], [10.264, 2.063, 4.045], [0.693, 9.579, 1.871], [4.358, 1.757, 1.162], [5.198, 8.302, 9.86], [2.551, 6.971, 6.608], [10.743, 8.242, 9.843], [6.755, 2.811, 10.691], [9.781, 5.398, 10.091], [4.187, 4.045, 7.447], [2.599, 9.25, 8.764], [8.947, 8.848, 1.038], [8.978, 7.03, 3.763], [7.377, 6.054, 0.198], [7.0, 1.993, 7.774], [3.836, 10.499, 3.451], [1.484, 0.608, 10.182], [2.006, 6.047, 9.483], [3.985, 10.005, 0.832], [3.718, 2.599, 9.712], [5.853, 4.981, 5.208], [1.215, 3.798, 10.139], [5.67, 7.229, 2.963], [10.515, 6.734, 1.396]], "Sn": [[6.8, 0.687, 5.931], [0.325, 2.873, 5.815], [10.126, 8.256, 2.697], [7.112, 6.386, 4.198], [2.847, 4.297, 8.924], [4.032, 6.06, 2.558], [8.894, 1.359, 8.311], [9.163, 7.229, 10.662], [0.274, 0.507, 3.041], [6.043, 6.468, 9.429], [1.383, 0.025, 8.142], [10.226, 10.133, 5.777], [7.919, 1.459, 0.918], [10.056, 6.537, 5.582], [5.316, 0.69, 2.585], [6.167, 3.458, 3.778], [4.492, 9.084, 8.011], [8.144, 4.236, 10.428], [3.43, 0.685, 10.649], [2.116, 8.471, 5.335]]}}, "run_times": ["melt and quench on the learned potential PET-MAD-S 1.6, 5 runs (97 to 100 atoms): 2,362 to 6,273 s each on 16 vCPUs (AMD EPYC, Intel Xeon).", "r²SCAN response to a field in our DFT code, 4 runs (97 to 100 atoms): 27 to 35 s each on one H100."]}